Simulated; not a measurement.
{"formula": "C12H8Ag2FeN8", "space_group": "C2/c", "property": "Bader charges", "method": {"name": "r²SCAN+rVV10, with Bader's analysis of the density", "program": "our DFT code", "known_error": "In our tests on over 100 crystals, our DFT code's and VASP's mean charges of an element differed by 0.01 e in the median, and by about 0.3 e at most, in perchlorates, where our DFT code's match a calculation with all the electrons."}, "notes": ["Sites are numbered by element in the order of the structure's list, and are given only where an element's atoms differ by 0.05 e or more.", "A Bader charge is not an oxidation state: in a salt it's usually smaller, and in an alloy it also counts how the atoms share the space.", "Our own script averages the atoms' charges, and gives any maximum of the density on a bond between two like atoms of a non-metal or metalloid to those atoms.", "The remaining notes are on the crystal's structure and ground state.", "The gap in r²SCAN+rVV10 is typically 20 to 30% too narrow, by our tests."], "caution": "The crystal's structure or ground state is in some doubt; see the notes after the results.", "values": {"mean_charges_e": {"Ag": 0.53, "Fe": 1.4, "C": 0.63, "N": -1.37, "H": 0.12}, "charges_of_unlike_sites_e": {"Ag1": 0.57, "Ag2": 0.48, "C1": 0.0, "C2": 1.16, "C3": 0.54, "C4": 0.52, "C5": 0.78, "C6": 0.8, "N1": -1.45, "N2": -1.28, "N3": -1.45, "N4": -1.32}, "mean_basin_volumes_Å3": {"Ag": 21.3, "Fe": 7.7, "C": 10.7, "N": 14.9, "H": 6.1}}, "structure": {"cell": {"a": 6.813, "b": 15.628, "c": 13.19, "beta": 97.88}, "sites": [["Ag", "4e", 0, 0.3302, 0.25], ["Ag", "4e", 0, 0.5131, 0.25], ["Fe", "4a", 0, 0, 0], ["C", "8f", 0.0467, 0.314, 0.9236], ["C", "8f", 0.0851, 0.1582, 0.1156], ["C", "8f", 0.1398, 0.257, 0.8659], ["C", "8f", 0.1507, 0.3865, 0.9596], ["C", "8f", 0.2139, 0.3795, 0.3681], ["C", "8f", 0.2348, 0.4831, 0.6676], ["N", "8f", 0.156, 0.0075, 0.392], ["N", "8f", 0.162, 0.0997, 0.0575], ["N", "8f", 0.1772, 0.0775, 0.5781], ["N", "8f", 0.1766, 0.2275, 0.1553], ["H", "8f", 0.0645, 0.1471, 0.3691], ["H", "8f", 0.102, 0.3032, 0.559], ["H", "8f", 0.0699, 0.1979, 0.8365], ["H", "8f", 0.0861, 0.4336, 1.0051]], "relaxed_in": "r²SCAN+rVV10", "starting_structure": "a measured one from the Crystallography Open Database"}, "ground_state": {"method": "r²SCAN+rVV10", "program": "our DFT code", "energy_above_hull_meV_per_atom": 286, "magnetic_order": "none"}, "notes_on_the_results": {"notes": ["The remaining notes are on the crystal's structure and ground state.", "Its volume ends 12% smaller and its cell's c ends 7% shorter than in the measured structure from which it began, which is beyond the usual error.", "An atom of Fe has a shortest bond of 1.89 Å, against 2.12 in the starting structure. So it may have ended in a lower spin state than the real crystal's, and then the structure, moments and gap aren't the real one's."]}, "run_times": {"this_property": ["Our DFT code, r²SCAN+rVV10 single point with Bader charges (62 atoms, 75 k-points): 54 s on 16 vCPUs (AMD EPYC)."]}}